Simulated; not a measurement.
{"formula": "MnP4", "space_group": "Cc", "property": "band gap's change with temperature", "method": {"name": "the non-adiabatic theory of Allen, Heine and Cardona, with r²SCAN's electrons and harmonic phonons from displaced atoms in a supercell, and a learned potential's thermal expansion", "program": "VASP 6.6.1, with our DFT code for the Born charges, the electronic permittivity and the expansion's effect on the gap; UPET 0.3.1 for the learned potentials; phonopy 4.13.0 to test the phonons; and our own scripts for the force constants, the longest polar waves, Fröhlich's estimate and the expansion", "known_error": "In our tests on tetrahedral group IV, III–V and II–VI semiconductors, 12 slopes near 300 K were typically 12% off measurement, mostly too gentle, and 15 zero-point shifts 40% off (most against the values in Miglio et al., arXiv:2011.12765), mostly too large in size, but other crystals may err far more: in LiH the method missed nearly all of the gap's measured fall from 0 to 300 K."}, "notes": ["Each shift, and each change of the cell, is from the static crystal, whose atoms are at rest. A band edge's shift is positive upward in energy. The edges' wave vectors are the ground state's, and a real or warm crystal may order its valleys otherwise. Excitons, spin–orbit coupling and the phonons' anharmonicity are left out.", "The thermal expansion is by the quasi-harmonic approximation to first order, in the learned potential PET-OMAD, on a structure that the potential relaxed and DFT didn't. Its strains are put on the cell that is given, and DFT gives their effect on the gap.", "Such potentials' expansions are typically 10 to 20% off measurement, and sometimes far more, and they often err on which axis expands more.", "The phonons were calculated in one supercell, of 80 atoms and with one wave vector for its electrons, and interpolated to a mesh of 14×14×8, with a correction for longer polar waves.", "Fröhlich's binding, αħω, is what the field of the polar phonons alone would give a carrier at its band edge, and is only for comparison. Its mass is the square of the mean of √m over directions and over the edge's bands, a polar phonon's energy from the edge.", "The gap at 300 K is the ground state's gap plus the shift, so it has that gap's error."], "caution": "Some of these results are doubtful; see the notes after them.", "values": {"slope_at_300_K_meV_per_K": -0.32, "zero_point_shift_meV": -102, "shift_at_300_K_meV": -152, "change_from_0_to_300_K_meV": -50, "band_gap_at_300_K_in_r²SCAN_eV": 0.6, "by_vibrations_at_a_fixed_lattice": {"slope_at_300_K_meV_per_K": -0.31, "zero_point_shift_meV": -99, "shift_at_300_K_meV": -148}, "by_thermal_expansion": {"slope_at_300_K_meV_per_K": -0.01, "zero_point_shift_meV": -3, "shift_at_300_K_meV": -4}, "valence_edge_at_a_fixed_lattice": {"at": "Γ", "slope_at_300_K_meV_per_K": 0.04, "zero_point_shift_meV": 20, "shift_at_300_K_meV": 26}, "conduction_edge_at_a_fixed_lattice": {"at": "Γ", "slope_at_300_K_meV_per_K": -0.27, "zero_point_shift_meV": -79, "shift_at_300_K_meV": -122}, "frohlich_coupling": {"hole": 0.28, "electron": 0.35}, "frohlich_binding_meV": {"hole": 14, "electron": 17}, "frohlich_mass_m_e": {"hole": 1.5, "electron": 2.5}, "mean_electronic_permittivity": 16.9, "mean_static_permittivity": 21.9, "mean_polar_phonon_meV": 49, "mean_phonon_meV": 42, "rms_displacement_along_one_axis_pm": {"P": {"0 K": 4.2, "300 K": 5.9}, "Mn": {"0 K": 3.4, "300 K": 4.9}}, "volume_change_in_a_learned_potential_percent": {"0 K": 0.59, "300 K": 0.83}, "axes_change_at_300_K_in_a_learned_potential_percent": {"a": 0.38, "b": 0.08, "c": 0.39}}, "measured": ["Measured on MnP4 (monoclinic 8-layer (8L), C2/c): band gap 0.28 eV (single crystal, thermal gap, twice the resistivity activation energy, resistivity vs temperature)."], "structure": {"cell": {"a": 5.096, "b": 10.503, "c": 10.859, "beta": 93.82}, "sites": [["Mn", "4a", 0, 0.1, 0], ["Mn", "4a", 0.2184, 0.2278, 0.2217], ["P", "4a", 0.0186, 0.1156, 0.7875], ["P", "4a", 0.0303, 0.4183, 0.7624], ["P", "4a", 0.1873, 0.4498, 0.9573], ["P", "4a", 0.1951, 0.2467, 0.4405], ["P", "4a", 0.2885, 0.0555, 0.5215], ["P", "4a", 0.3033, 0.2533, 0.021], ["P", "4a", 0.4135, 0.1199, 0.7113], ["P", "4a", 0.425, 0.4276, 0.6966]], "relaxed_in": "r²SCAN", "starting_structure": "a calculated one from the Materials Project"}, "ground_state": {"method": "r²SCAN", "program": "our DFT code", "energy_above_hull_meV_per_atom": 0, "band_gap_eV": 0.76, "magnetic_order": "none"}, "notes_on_the_results": {"notes": ["A second learned potential, PET-MAD, gives its own expansion, likewise of a structure that it relaxed, which moves the gap by −6 meV at 0 K and −10 meV at 300 K, with a slope of −0.023 meV/K.", "Halving that mesh moves the shifts at 0 and 300 K by 1 and 2 meV, and the slope by 0.01 meV/K.", "Another valley lies close to the conduction edge, and may shift differently.", "In VASP's runs for the vibrations, the gap between the wave vectors of the ground state's edges is 0.74 eV before any shift.", "The remaining notes are on the crystal's structure and ground state.", "At its size, the gap in r²SCAN is typically 20 to 40% too narrow, by our tests, and can be under half the real one."]}, "run_times": {"this_property": ["Our DFT code, r²SCAN single point, 8 runs (20 atoms, 144 k-points): 11 to 28 s each on 16 vCPUs, summing to 2.6 min.", "Our DFT code, r²SCAN DFPT permittivity and Born charges with their ground state (20 atoms, 144 k-points, further k-points of its own for the field's response): 64 s on 16 vCPUs (AMD EPYC).", "The learned potential PET-OMAD, relaxation, and quasi-harmonic phonons in supercells (20-atom unit cell): 2.5 min on 16 vCPUs (AMD EPYC).", "Our DFT code, r²SCAN single point with band energies, 7 runs (20 atoms, 80 k-points, bands at 60 k-points): 12 to 23 s each on 16 vCPUs, summing to 2.1 min.", "Our DFT code, r²SCAN single point with band energies, 3 runs (20 atoms, 80 k-points): from 16 s (bands at 15 k-points) to 1.9 min (bands at 45 k-points) on 4 vCPUs, summing to 3.0 min.", "The learned potential PET-MAD, relaxation, and quasi-harmonic phonons in supercells (20-atom unit cell): 2.6 min on 16 vCPUs (AMD EPYC)."]}}